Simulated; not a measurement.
{"formula": "Nb3Te0.5Ga0.5", "space_group": "Pm-3n", "property": "random alloy", "of": {"alloy": "Nb3Te1-xGax", "x": 0.5}, "method": {"name": "r²SCAN on a special quasirandom cell of 64 atoms, at 0 K and without the entropy of mixing", "program": "The DFT code, and icet 4.0 for the arrangement", "known_error": "We have no test on such alloys, and in our tests on eight alloys of two metals, the mixing energy missed the measured or fitted one by 17 meV per atom on average, and by 48 in Cu–Au."}, "notes": ["Neither end member was found to have moments, and the cell was calculated without spin.", "The distances are means over each shared site's 12 nearest atoms.", "The formation energy is relative to bcc Nb, α-Ga and trigonal Te."], "values": {"mixing_energy_meV_per_atom": -20.7, "interaction_parameter_eV_per_shared_site": -0.331, "formation_energy_eV_per_atom": -0.254, "density_g_per_cm3": 8.81, "volume_Å3_per_atom": 17.77, "volume_above_vegards_law_percent": 0.2, "mean_nearest_neighbour_distances_Å": {"Nb–Te": 2.94, "Nb–Ga": 2.89}}, "structure": {"cell": {"a": 5.219}, "sites": [["Nb", "6c", 0.25, 0, 0.5], [{"Te": 0.5, "Ga": 0.5}, "2a", 0, 0, 0]], "relaxed_in": "r²SCAN", "starting_structure": "one between the relaxed Nb3Te and Nb3Ga, both begun in the structure of Nb3Te, which is a measured one from the Crystallography Open Database"}, "ground_state": {"method": "r²SCAN", "program": "dft", "energy_above_hull_meV_per_atom": 16}, "notes_on_the_results": {"notes": ["Among measured and predicted phases the hull is of Nb, Nb3Ga2 (P4/mbm) and Nb5Te4 (I4/m), and lies 37 meV per atom below the end members in this structure, from which the mixing energy is taken.", "The mixing energy takes the end members on the cell's own k-points, and would be −21.0 meV per atom with them on their usual meshes. In our tests on small cells of metals, the k-points left errors of up to 4 meV per atom in the mixing energy.", "The structure is the supercell's average, in Nb3Te's symmetry, and the atoms lie up to 0.09 Å from its sites. A learned potential took the relaxation's first steps, and DFT finished it."]}, "run_times": {"this_property": ["The learned potential PET-MAD, first guess at the structure, which DFT may not use, 2 runs (8 atoms): 10 to 11 s each on 4 vCPUs (Intel Xeon).", "r²SCAN single point, 5 runs (8 atoms): from 5 s (686 k-points) to 8 s (256 k-points, spin-polarised, light settings) on 4 vCPUs (AMD EPYC), summing to 32 s.", "r²SCAN relaxation (8 atoms, 256 k-points, 4 steps): 5 s on 4 vCPUs (AMD EPYC).", "r²SCAN single point with band energies (8 atoms, 500 k-points, bands at 78 k-points): 9 s on 4 vCPUs (AMD EPYC).", "r²SCAN single point with density of states (8 atoms, 128 k-points, 1,024-point k-mesh for the density of states): 9 s on 4 vCPUs (AMD EPYC).", "r²SCAN+SOC single point with density of states (8 atoms, 128 k-points, 1,024-point k-mesh for the density of states): 8 s on 16 vCPUs (AMD EPYC).", "r²SCAN single point, 11 runs: from 6 s (8 atoms, 256 k-points, light settings) to 33 s (8 atoms, 800 k-points) on 4 vCPUs (AMD EPYC), summing to 2.8 min.", "r²SCAN single point, 3 runs: from 9 s (16 atoms, 128 k-points, spin-polarised, light settings) to 5.2 min (64 atoms, 100 k-points) on 16 vCPUs (AMD EPYC), summing to 5.6 min.", "r²SCAN relaxation (8 atoms, 7×7×7 k-mesh, 4 steps): 10 s on 4 vCPUs (AMD EPYC).", "r²SCAN relaxation (64 atoms, 45 k-points, 4 steps): 4.5 min on 16 vCPUs (AMD EPYC).", "r²SCAN single point with band energies, 2 runs (8 atoms, 500 k-points, bands at 78 k-points): 9 to 14 s each on 4 vCPUs (AMD EPYC).", "The learned potential PET-MAD, relaxations of the shaken end members, with the choice of their supercell (64 atoms): 32 s on 4 vCPUs (Intel Xeon).", "icet and the learned potential PET-MAD, search for a special quasirandom structure, and its relaxation to start DFT from (64 atoms): 24 s on 4 vCPUs (Intel Xeon).", "Together these used 3.1 vCPU-hours.", "Of these, the runs added for a random alloy's supercell (methods run: a learned potential, r²SCAN) used 3.0 vCPU-hours.", "A calculation may also rest on runs that weren't added for it.", "Its runs, timed or not, include those on its pure end members."]}}